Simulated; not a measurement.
{"material": "amorphous Si₆₂N₃₂H₆ at 2.383 g/cm³", "nominal_atomic_percent": {"H": 6.0, "N": 32.0, "Si": 62.0}, "how_its_cells_were_made": "Learned potentials (NEPs) cooled 6 melts of about 105 atoms (starting temperature 3400 to 3700 K) at 7.4 to 33 K/ps, at the stated density. Of several coolings of each, the amorphous one of lowest energy was annealed by the learned potential PET-MAD. The amorphous ones were 6 from NEP89. VASP, in r²SCAN+rVV10 without spin, then relaxed each glass's atoms at 0 K. Springs hindered gas molecules from forming while it was hot. The density is an input. So fast a quench leaves far more dangling bonds than a real film has, and the composition may really crystallise or unmix.", "cell": "Number 4 of 6. One cell's values scatter about the glass's.", "atoms_in_the_cell": {"H": 6, "N": 34, "Si": 65}, "structure": {"method": "A learned potential's quench, last relaxed in r²SCAN+rVV10 by our DFT code.", "cubic_cell_side_angstrom": 11.716, "positions_angstrom": {"H": [[7.89, 2.44, 11.24], [11.61, 0.88, 4.35], [10.62, 9.02, 3.21], [9.51, 11.46, 5.3], [1.65, 4.73, 3.13], [4.02, 6.95, 1.51]], "N": [[0.91, 7.89, 7.32], [10.89, 3.68, 6.64], [3.3, 1.43, 9.41], [0.06, 2.8, 9.29], [0.11, 1.45, 5.19], [4.68, 1.58, 6.95], [9.22, 1.69, 8.89], [7.76, 6.01, 10.71], [1.23, 5.04, 7.84], [0.83, 6.09, 5.23], [2.59, 0.06, 5.86], [8.02, 3.32, 10.75], [10.5, 6.39, 7.21], [6.05, 5.74, 8.5], [6.57, 2.82, 5.16], [3.82, 3.98, 8.4], [8.74, 4.62, 8.42], [10.97, 3.88, 3.78], [8.24, 7.39, 8.22], [11.41, 6.58, 3.11], [3.19, 9.21, 6.77], [6.57, 3.0, 8.33], [5.26, 10.65, 5.78], [5.73, 8.27, 7.37], [3.39, 6.86, 8.31], [8.53, 5.04, 5.59], [8.24, 4.02, 2.97], [7.19, 0.21, 4.2], [5.42, 4.31, 10.74], [3.16, 0.61, 0.05], [4.58, 1.06, 4.26], [7.61, 0.9, 6.81], [9.15, 2.28, 4.93], [1.88, 2.46, 7.03]], "Si": [[3.41, 2.32, 7.94], [6.34, 2.13, 6.85], [1.77, 1.57, 5.53], [10.46, 6.26, 1.69], [3.04, 0.08, 1.71], [2.04, 9.87, 9.81], [8.43, 0.74, 5.27], [2.21, 9.0, 3.61], [1.92, 5.26, 10.98], [10.25, 10.16, 7.56], [6.33, 10.43, 4.4], [0.55, 3.43, 7.73], [1.15, 10.45, 1.9], [3.93, 4.06, 11.66], [4.49, 3.31, 2.05], [0.36, 7.03, 11.66], [8.24, 7.29, 2.06], [8.2, 3.1, 9.06], [10.87, 8.47, 10.19], [4.76, 9.04, 6.17], [10.68, 1.52, 9.87], [2.83, 2.13, 10.97], [7.03, 4.58, 11.43], [0.44, 7.6, 4.32], [7.4, 8.78, 7.58], [4.29, 0.36, 5.79], [6.25, 6.39, 3.21], [1.8, 8.9, 0.28], [5.09, 7.19, 8.6], [8.92, 9.33, 11.08], [10.76, 2.79, 5.13], [6.15, 1.61, 3.88], [6.74, 4.3, 2.04], [6.63, 11.35, 1.0], [4.9, 10.19, 2.23], [3.61, 11.6, 10.21], [8.02, 8.85, 5.18], [9.13, 9.21, 3.05], [0.41, 5.16, 3.83], [4.58, 8.24, 3.84], [7.64, 10.37, 9.33], [10.83, 2.17, 0.58], [5.41, 8.33, 10.73], [2.67, 5.3, 8.73], [9.95, 7.77, 8.17], [5.43, 4.19, 8.99], [6.27, 1.91, 1.61], [2.42, 8.32, 8.03], [7.48, 7.55, 11.52], [0.77, 3.19, 10.91], [11.57, 10.72, 9.45], [9.92, 3.94, 2.31], [8.06, 3.59, 4.67], [8.61, 0.28, 8.07], [3.21, 1.82, 3.45], [2.14, 10.11, 5.69], [10.91, 0.25, 2.06], [4.01, 8.3, 0.86], [5.75, 10.67, 10.59], [0.13, 9.12, 6.2], [7.74, 6.46, 4.93], [7.73, 5.96, 8.96], [0.49, 6.27, 6.89], [9.65, 4.92, 6.98], [8.97, 10.76, 1.28]]}}, "density": {"method": "It's an input.", "g_per_cm3": 2.38}, "pressure": {"method": "The static pressure at that density, in r²SCAN+rVV10 by our DFT code.", "known_error": "It was within 1.5 GPa of VASP's in 19 films. It depends on the quench, and isn't a prediction of a deposited film's stress.", "gpa": -2.7}, "thermal_conductivity": {"method": "Calculated by the harmonic theory of Allen and Feldman, in r²SCAN+rVV10 without spin, by our plane-wave PAW DFT code. That relaxed the cell's atoms again at its volume, to 0.003 eV/Å, and found its force constants by perturbation theory, at 500 eV and the k-point (¼, ¼, ¼). They were interpolated to 4×4×4 wavevectors, with the long-ranged forces of the Born charges. A mode's diffusivity sums its couplings to the others by the heat flux, and we gave that sum's delta function a Gaussian's standard deviation of 1.3 meV, which is four spacings of the lower half of the modes. The modes have Bose–Einstein statistics, and the structure is frozen at every temperature. Anharmonicity, the long free paths of sound waves, any electrons' heat and a film's interfaces are left out.", "known_error": "It failed its check, and can read far too low. For 17 films of silicon nitride, silicon and carbon at room temperature, it gave a median 0.7 of the measured value, and 0.4 to 1.0 for eight in ten. It told them apart no better than one constant does. Hydrogenated silicon came out at a third of the measured value, and a bulk diamond-like carbon at under a tenth. Three carbon films read 0.8 to 1.5 at room temperature, and 0.4 to 0.9 at 100 K.", "cautions": ["Some of these results are doubtful; see the notes after them."], "at_300_k_w_per_m_k": 0.817, "along_x_y_and_z_at_300_k_w_per_m_k": [0.931, 0.813, 0.706], "by_temperature_w_per_m_k": {"100 K": 0.413, "150 K": 0.586, "200 K": 0.696, "250 K": 0.768, "300 K": 0.817, "400 K": 0.876, "500 K": 0.909, "600 K": 0.929}, "notes_on_the_results": {"cautions": ["In this cell, halving or doubling the Gaussian changes the value at 100 K by 18%."]}}, "dielectric_response": {"method": "Perturbation theory in r²SCAN+rVV10 by our DFT code, on a shifted 2×2×2 mesh, with the ions' part from the harmonic modes at Γ. One soft mode can dominate that part in a cell.", "known_error": "These weren't checked against measurements, and defect levels in a quenched cell's gap can inflate them. In 16 cells the electronic constant was a median 7% above that of a method in VASP, and the static one 11%.", "electronic_dielectric_constant": 10.3, "static_dielectric_constant": 14.0, "mean_born_charges_e": {"H": -0.29, "N": -2.97, "Si": 1.58}}, "run_times": ["r²SCAN+rVV10 relaxation, perturbation theory with a field and Allen–Feldman sums in our DFT code (105 atoms): 804 s on 16 vCPUs (AMD EPYC)."]}